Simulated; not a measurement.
{"material": "amorphous SiO₂/largely crystalline HfO₂ with an oxide layer of Sn", "family": "dipole layers between amorphous silica and largely crystalline hafnia", "design": {"dopant": "Sn", "codopant": null, "share": 50}, "added_cations_1e14_per_cm2": {"Sn": 7.26}, "method": "Learned potentials made this structure. NEP89 quenched the two films, and PET-MAD relaxed them, and then, with every mass set to 25 u, melted the middle of the stack at 5000 K, held it at 3200 K for 4.5 ps, cooled it to 1400 K in 9 ps and then to 100 K, and relaxed it. r²SCAN at 500 eV (PAW, Γ point, dipole correction) then relaxed it for up to 12 steps, towards 0.12 eV/Å. Atoms tagged 0 stayed where the potentials put them, and those tagged 2 moved as one body. The undoped stacks' and crystalline oxides' values were calculated beforehand in the DFT code, with the same PAW files. A threshold shift is the vacuum step of a blank, which is the same stack with a layer of HfO₂, less this stack's.", "check_against_measurements": "This method missed its check: for six elements, differences between mean shifts were 0.32 V off, where 0.25 was allowed and predicting no change gives 0.44. That supports a large change's direction, and not its size. The other quantities are unchecked. No measured shift was compared for Sn.", "limits": "There is no silicon channel, gate metal or fixed charge, and the layer was put at the interface by hand. The potentials have no explicit long-range electrostatics. PET-MAD's energies favour large dipoles more than r²SCAN's do, so it probably exaggerates differences between layers. The slab's free faces can set its gap. The melt's height is fixed by an assumed volume for each oxide, which the added thickness mostly repeats.", "note": "This is one small glass. Its step scatters from glass to glass by 0.6 to 1.2 V, depending on the layer, so only the mean of many is a prediction. A state's shares are as the DFT code divides it among the atoms, and another division would give other shares.", "zero_of_the_shifts": "The blank only adds HfO₂ to HfO₂, which should shift nothing, yet its vacuum step lies 0.26 ± 0.05 V from that of the stack with no layer, for an unknown cause. So the zero of these shifts is unsure by about that much, and those from the blank were mostly more negative than the measured ones. This layer's mean shift is negative from the blank and positive from the stack with no layer, so the calculation doesn't show which way it moves a threshold.", "threshold_shift_of_all_cells_V": {"mean": -0.005, "standard_error": 0.066, "cells": 121, "mean_from_the_stack_with_no_layer": 0.246}, "r2SCAN": {"vacuum_step_hafnia_less_silica_eV": -3.49, "slab_gap_eV": 1.09, "highest_filled_state_shares": {"O": 0.95, "Si": 0.05, "Hf": 0.0, "Sn": 0.0}, "lowest_empty_state_shares": {"O": 0.61, "Si": 0.03, "Hf": 0.05, "Sn": 0.32}, "threshold_shift_V": 1.85, "largest_force_left_eV_per_angstrom": 0.032, "dopants": {"Sn": {"effective_coordination_number": 4.68, "oxygen_bond_angstrom": 2.001, "share_of_its_oxygens_on_Si": 0.34, "share_of_its_oxygens_on_Hf": 0.55}}, "Si_O_Si_bridges": 43, "oxygens_on_one_Si": 11, "O_O_bonds": 0}, "HSE06_on_that_structure": {"vacuum_step_hafnia_less_silica_eV": -3.606, "slab_gap_eV": 2.237}, "structure_from_the_learned_potentials": {"cell_angstrom": [10.5, 10.5, 29.0], "elements": "O O Si O Si O Si O O O O Si O Si O O Si O O O O O O Si O O O O Si O O O Si Si Si O O Si O O Si O Si O O Si Si O O Si O Si Si O Si Si O O O O O O O O O O O Si O O Si Si O O Hf Hf O O O Hf Hf O O O O Hf Hf O Hf O Hf Hf O O O O O O O Hf Hf O O O O O O O O O Hf Hf O O O Hf Hf O O Hf O Hf O O O O Hf O Hf Hf O Hf Hf O O O O O Hf O Hf O O O O O O O O O Sn O O Sn Sn Sn O O O Sn Sn Sn O O O O O Sn", "tags": "000011001110110101010000001100001000010110110011101011110100011001001010111221221112122122212111212211112111122112121222212221112221122212121221111111111111111111111111", "positions_angstrom": [[2.664, 7.051, 7.315], [5.564, 3.476, 7.786], [6.219, 0.589, 6.816], [2.446, 10.055, 8.726], [2.709, 6.64, 13.761], [6.78, 9.794, 9.883], [6.163, 3.412, 6.286], [1.375, 8.033, 5.282], [3.626, 5.218, 14.243], [6.479, 7.139, 9.815], [10.496, 2.147, 11.59], [8.824, 4.387, 7.104], [2.147, 8.833, 10.708], [5.721, 3.016, 11.252], [7.292, 1.156, 7.928], [0.214, 4.965, 10.741], [5.41, 6.345, 5.792], [3.785, 7.01, 9.692], [6.736, 7.254, 5.483], [0.148, 10.12, 10.005], [0.376, 8.959, 7.534], [8.032, 5.595, 7.784], [9.531, 3.603, 8.344], [0.558, 3.048, 8.366], [3.46, 4.846, 8.365], [6.916, 9.828, 6.082], [1.23, 6.184, 14.257], [6.263, 1.76, 10.421], [0.179, 8.973, 5.935], [4.008, 6.889, 5.098], [3.392, 2.081, 8.387], [5.607, 4.732, 5.469], [0.798, 3.506, 11.159], [7.649, 8.38, 6.274], [3.836, 6.4, 8.242], [9.908, 4.815, 5.963], [5.872, 1.86, 5.819], [9.951, 0.708, 10.977], [5.21, 6.528, 7.391], [0.759, 7.394, 9.39], [7.546, 4.464, 13.317], [7.77, 8.082, 7.884], [3.377, 7.887, 10.982], [8.886, 6.653, 9.983], [9.162, 8.438, 5.636], [3.307, 0.58, 7.764], [7.763, 6.808, 8.847], [7.24, 8.375, 12.066], [9.158, 4.744, 13.191], [0.934, 4.253, 5.858], [1.859, 3.822, 12.332], [4.21, 3.451, 8.65], [7.244, 0.815, 9.543], [4.799, 8.633, 11.313], [1.167, 9.068, 9.178], [6.302, 8.484, 10.738], [0.987, 2.714, 5.236], [4.67, 3.69, 10.224], [1.383, 4.032, 7.387], [1.86, 5.415, 5.225], [4.829, 0.07, 7.512], [1.366, 2.983, 9.74], [8.69, 1.178, 10.101], [2.594, 0.757, 6.309], [7.766, 3.491, 6.304], [6.9, 3.97, 11.896], [0.278, 0.039, 5.429], [2.464, 6.873, 5.695], [10.448, 7.253, 11.932], [0.528, 1.597, 7.618], [10.426, 6.544, 10.46], [1.073, 1.298, 6.088], [2.156, 0.032, 20.053], [4.53, 5.145, 18.361], [8.916, 5.086, 19.695], [2.322, 8.687, 23.481], [0.852, 8.69, 22.087], [10.017, 3.387, 20.267], [8.823, 8.698, 21.88], [2.324, 1.685, 23.48], [8.666, 8.861, 19.72], [2.127, 6.835, 20.076], [0.99, 9.663, 16.202], [1.177, 10.438, 23.902], [2.202, 3.485, 19.537], [2.323, 5.183, 23.478], [10.24, 3.436, 22.365], [4.714, 6.91, 20.241], [7.577, 5.189, 23.465], [3.621, 6.936, 23.851], [4.986, 6.938, 22.375], [3.363, 1.692, 19.786], [3.62, 10.436, 23.856], [7.461, 3.343, 20.023], [10.164, 1.725, 18.121], [4.701, 10.328, 20.107], [8.823, 1.688, 21.883], [4.274, 10.408, 16.637], [0.855, 5.186, 22.082], [4.984, 10.437, 22.378], [9.41, 9.416, 15.961], [8.838, 5.99, 16.042], [2.261, 1.441, 17.909], [4.44, 8.458, 18.145], [3.569, 8.691, 21.895], [1.916, 8.778, 18.294], [6.816, 5.858, 13.783], [4.7, 3.417, 20.263], [2.974, 1.91, 14.683], [6.099, 8.689, 22.082], [4.987, 3.437, 22.375], [0.87, 3.398, 17.902], [2.82, 6.706, 16.849], [6.101, 1.686, 22.088], [10.293, 3.502, 15.843], [10.242, 6.938, 22.364], [0.822, 10.441, 18.448], [8.874, 6.941, 23.833], [6.43, 10.436, 23.9], [7.576, 8.689, 23.467], [8.827, 5.19, 21.88], [3.192, 5.236, 19.927], [1.176, 3.438, 23.902], [8.872, 10.44, 23.843], [3.573, 1.684, 21.894], [7.435, 8.713, 16.315], [2.858, 8.669, 16.436], [9.433, 7.014, 20.129], [7.578, 1.686, 23.471], [10.238, 10.44, 22.368], [3.621, 3.433, 23.851], [3.145, 8.548, 19.847], [8.731, 1.811, 19.655], [6.101, 5.189, 22.081], [6.432, 3.441, 23.896], [1.179, 6.935, 23.896], [5.077, 3.458, 16.446], [8.871, 3.439, 23.836], [5.691, 10.16, 18.372], [3.573, 5.184, 21.895], [6.035, 3.564, 18.605], [0.855, 1.689, 22.086], [6.432, 6.94, 23.895], [7.649, 2.625, 17.652], [3.01, 6.81, 12.198], [3.153, 7.959, 14.565], [7.447, 0.274, 19.257], [9.958, 10.487, 20.189], [5.68, 6.455, 16.399], [9.62, 9.232, 17.993], [3.346, 3.321, 13.424], [7.135, 5.433, 18.692], [6.848, 8.412, 19.023], [9.127, 8.55, 12.429], [7.321, 7.034, 15.288], [10.151, 5.254, 14.808], [10.28, 4.955, 18.261], [4.872, 2.548, 12.558], [4.935, 1.707, 18.371], [8.507, 2.551, 15.893], [3.721, 1.892, 16.499], [3.944, 5.186, 16.326], [8.855, 0.69, 15.527], [9.079, 8.136, 14.37], [9.551, 10.436, 12.362], [7.392, 3.313, 14.48], [2.466, 3.798, 16.712], [5.756, 6.869, 18.429]]}, "structure_after_r2SCAN": {"cell_angstrom": [10.5, 10.5, 29.0], "elements": "O O Si O Si O Si O O O O Si O Si O O Si O O O O O O Si O O O O Si O O O Si Si Si O O Si O O Si O Si O O Si Si O O Si O Si Si O Si Si O O O O O O O O O O O Si O O Si Si O O Hf Hf O O O Hf Hf O O O O Hf Hf O Hf O Hf Hf O O O O O O O Hf Hf O O O O O O O O O Hf Hf O O O Hf Hf O O Hf O Hf O O O O Hf O Hf Hf O Hf Hf O O O O O Hf O Hf O O O O O O O O O Sn O O Sn Sn Sn O O O Sn Sn Sn O O O O O Sn", "tags": "000011001110110101010000001100001000010110110011101011110100011001001010111221221112122122212111212211112111122112121222212221112221122212121221111111111111111111111111", "positions_angstrom": [[2.664, 7.051, 7.315], [5.564, 3.476, 7.786], [6.219, 0.589, 6.816], [2.446, 10.055, 8.726], [2.667, 6.536, 13.668], [6.726, 9.731, 9.85], [6.163, 3.412, 6.286], [1.375, 8.033, 5.282], [3.572, 5.112, 14.133], [6.46, 7.087, 9.812], [10.43, 2.114, 11.568], [8.824, 4.387, 7.104], [2.125, 8.842, 10.721], [5.69, 2.943, 11.19], [7.292, 1.156, 7.928], [0.145, 4.939, 10.688], [5.41, 6.345, 5.792], [3.783, 7.032, 9.677], [6.736, 7.254, 5.483], [0.105, 10.093, 9.979], [0.376, 8.959, 7.534], [8.032, 5.595, 7.784], [9.531, 3.603, 8.344], [0.558, 3.048, 8.366], [3.46, 4.846, 8.365], [6.916, 9.828, 6.082], [1.203, 6.137, 14.267], [6.146, 1.668, 10.353], [0.179, 8.973, 5.935], [4.008, 6.889, 5.098], [3.392, 2.081, 8.387], [5.607, 4.732, 5.469], [0.707, 3.482, 11.13], [7.649, 8.38, 6.274], [3.836, 6.4, 8.242], [9.908, 4.815, 5.963], [5.872, 1.86, 5.819], [9.909, 0.659, 10.97], [5.21, 6.528, 7.391], [0.785, 7.375, 9.371], [7.525, 4.357, 13.19], [7.77, 8.082, 7.884], [3.341, 7.879, 10.965], [8.88, 6.736, 9.99], [9.162, 8.438, 5.636], [3.307, 0.58, 7.764], [7.75, 6.806, 8.835], [7.211, 8.348, 12.052], [9.142, 4.612, 13.082], [0.934, 4.253, 5.858], [1.717, 3.814, 12.361], [4.21, 3.451, 8.65], [7.191, 0.754, 9.522], [4.775, 8.576, 11.355], [1.157, 9.069, 9.141], [6.258, 8.436, 10.723], [0.987, 2.714, 5.236], [4.625, 3.676, 10.235], [1.383, 4.032, 7.387], [1.86, 5.415, 5.225], [4.829, 0.07, 7.512], [1.353, 2.964, 9.752], [8.598, 1.115, 10.172], [2.594, 0.757, 6.309], [7.766, 3.491, 6.304], [6.919, 3.859, 11.771], [0.278, 0.039, 5.429], [2.464, 6.873, 5.695], [10.472, 7.19, 11.925], [0.528, 1.597, 7.618], [10.431, 6.531, 10.421], [1.073, 1.298, 6.088], [2.066, -0.092, 19.907], [4.476, 5.016, 18.23], [8.835, 4.964, 19.536], [2.199, 8.556, 23.33], [0.728, 8.56, 21.936], [9.91, 3.254, 20.127], [8.699, 8.568, 21.729], [2.2, 1.555, 23.329], [8.585, 8.732, 19.556], [2.045, 6.711, 19.952], [0.93, 9.568, 16.078], [1.053, 10.308, 23.75], [2.104, 3.358, 19.4], [2.2, 5.053, 23.327], [10.116, 3.306, 22.214], [4.62, 6.784, 20.087], [7.453, 5.058, 23.314], [3.498, 6.805, 23.699], [4.862, 6.807, 22.224], [3.271, 1.569, 19.632], [3.496, 10.306, 23.704], [7.362, 3.203, 19.883], [10.1, 1.596, 17.983], [4.613, 10.204, 19.962], [8.699, 1.557, 21.732], [4.204, 10.303, 16.508], [0.731, 5.055, 21.931], [4.86, 10.307, 22.226], [9.354, 9.306, 15.815], [8.763, 5.849, 15.899], [2.191, 1.32, 17.759], [4.376, 8.346, 17.999], [3.445, 8.561, 21.744], [1.832, 8.642, 18.159], [6.784, 5.747, 13.643], [4.599, 3.29, 20.119], [2.911, 1.812, 14.552], [5.975, 8.558, 21.93], [4.864, 3.306, 22.223], [0.793, 3.266, 17.733], [2.788, 6.589, 16.779], [5.977, 1.555, 21.937], [10.24, 3.388, 15.719], [10.118, 6.807, 22.212], [0.747, 10.312, 18.293], [8.75, 6.81, 23.682], [6.307, 10.305, 23.748], [7.452, 8.558, 23.315], [8.703, 5.059, 21.729], [3.099, 5.108, 19.764], [1.052, 3.307, 23.75], [8.748, 10.31, 23.692], [3.449, 1.554, 21.743], [7.371, 8.592, 16.2], [2.802, 8.559, 16.312], [9.349, 6.883, 19.988], [7.454, 1.556, 23.319], [10.114, 10.31, 22.216], [3.497, 3.302, 23.699], [3.062, 8.419, 19.695], [8.645, 1.685, 19.495], [5.977, 5.058, 21.929], [6.308, 3.31, 23.745], [1.055, 6.804, 23.745], [5.021, 3.338, 16.322], [8.748, 3.308, 23.685], [5.621, 10.036, 18.223], [3.449, 5.053, 21.743], [5.959, 3.439, 18.462], [0.731, 1.558, 21.934], [6.309, 6.809, 23.743], [7.596, 2.514, 17.512], [2.949, 6.729, 12.118], [3.159, 7.837, 14.484], [7.376, 0.137, 19.103], [9.865, 10.355, 20.045], [5.631, 6.339, 16.26], [9.552, 9.094, 17.847], [3.277, 3.219, 13.285], [7.062, 5.315, 18.558], [6.757, 8.276, 18.911], [9.113, 8.483, 12.306], [7.276, 6.933, 15.135], [10.117, 5.158, 14.681], [10.214, 4.821, 18.126], [4.88, 2.507, 12.542], [4.86, 1.585, 18.235], [8.451, 2.449, 15.743], [3.655, 1.787, 16.356], [3.894, 5.076, 16.19], [8.78, 0.582, 15.434], [9.028, 8.027, 14.255], [9.572, 10.359, 12.365], [7.336, 3.203, 14.35], [2.42, 3.682, 16.594], [5.681, 6.745, 18.272]]}, "run_times": ["melt and quench of 2 cells with the learned potential PET-MAD, 64 runs (168 atoms): 2,210 to 6,397 s each on 4 vCPUs (AMD EPYC, Intel Xeon).", "r²SCAN relaxation, 126 runs (168 atoms): 108 to 1,826 s each on 16 vCPUs (AMD EPYC, Intel Xeon).", "HSE06 single point, 4 runs (168 atoms): 455 to 894 s each on 16 vCPUs (AMD EPYC, Intel Xeon)."]}